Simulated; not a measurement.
{"formula": "BaCaSi4", "space_group": "Pbam", "property": "plasma frequency and Fermi velocity", "method": {"name": "r²SCAN", "program": "The DFT code and BoltzTraP2 26.3.1", "known_error": "In our tests on 28 metals, its plasma frequencies missed the measured ones by 13% in the median and were mostly too high, most of all in the magnets Fe and FeSn, at 1.7 and 2.6 times the measured."}, "notes": ["BoltzTraP2 interpolated the bands from 3120 irreducible k-points. The sums over the Fermi surface are at 300 K, without spin–orbit coupling. The plasma frequency is Drude's, unscreened. All electrons are taken to have one mean free path λ, which isn't calculated. Correlations that make electrons heavier are left out."], "values": {"plasma_frequency_eV": 2.61, "rms_fermi_velocity_1e5_m_per_s": 3.79, "resistivity_times_mean_free_path_1e-16_ohm_m2": 30.2, "lowest_plasma_frequency_eV": 1.81, "highest_plasma_frequency_eV": 3.15, "resistivity_times_mean_free_path_along_best_axis_1e-16_ohm_m2": 22.4, "resistivity_times_mean_free_path_along_worst_axis_1e-16_ohm_m2": 53.1}, "structure": {"cell": {"a": 8.029, "b": 15.123, "c": 4.693}, "sites": [["Ba", "4g", 0.1172, 0.1486, 0], ["Ca", "4g", 0.1263, 0.4109, 0], ["Si", "4h", 0.0377, 0.6957, 0.5], ["Si", "4h", 0.1226, 0.5448, 0.5], ["Si", "4h", 0.128, 0.9571, 0.5], ["Si", "4h", 0.2372, 0.8083, 0.5]], "relaxed_in": "r²SCAN", "starting_structure": "a calculated one from the Alexandria database"}, "ground_state": {"method": "r²SCAN", "program": "dft", "energy_above_hull_meV_per_atom": 102, "magnetic_order": "none"}, "notes_on_the_results": {"notes": ["The plasma frequency is 3.15 eV along a, 2.70 along b and 1.81 along c, with a root mean square of 2.61. On their own k-mesh, these sums have 0.43 states per eV and atom at the Fermi level.", "The resistivity times λ is 22.4 × 10⁻¹⁶ Ω m² along a, 27.9 along b and 53.1 along c, with a harmonic mean of 30.2."]}, "run_times": {"this_property": ["r²SCAN single point with band energies, 13 runs (24 atoms, 80 k-points): from 18 s (bands at 36 k-points) to 1.7 min (bands at 1,040 k-points) on 16 vCPUs (AMD EPYC), summing to 12 min.", "BoltzTraP2, band interpolation and Boltzmann transport, 6 runs (24 atoms, 10 bands): from 2 s (36 irreducible k-points) to 56 s (3,120 irreducible k-points) on 4 vCPUs (Intel Xeon), summing to 74 s.", "Together these used 3.2 vCPU-hours."]}}